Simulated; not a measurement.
{"formula": "CaZnTeO5", "space_group": "C2/c", "property": "relaxed structure and formation energy", "method": {"name": "r²SCAN", "program": "dft", "known_error": "On oxides and halides in our tests, it missed measured formation enthalpies by 0.07 eV per atom and volumes by 1% on average. Its competing phases and elements may have used one too. Put on one zero, their energies agreed within 0.13 meV per atom in nine of ten, but about one magnetic run in fifty ended in another state."}, "notes": ["A learned potential took the relaxation's first steps, and DFT finished it. No distortion of lower symmetry was looked for, except any that an order of spins or orbitals brings, so the crystal may be unstable against one.", "The values with spin–orbit coupling rest on a further run, with no atom moved. All the others leave it out.", "The hull is built from a list of measured and predicted phases of these elements, in the same method. Most of those were relaxed by a learned potential and then loosely by DFT, which in a few left the potential's cell as it was.", "A label such as O1 counts that element's sites, in the structure's order.", "The formation energy is relative to fcc Ca, hcp Zn, trigonal Te and O₂ molecules.", "Our list of phases has no other structure of this formula, so none was compared.", "The gap in r²SCAN is typically 20 to 30% too narrow, by our tests."], "values": {"formation_energy_eV_per_atom": -1.897, "energy_above_hull_meV_per_atom": 22, "cohesive_energy_eV_per_atom": 4.4, "band_gap_eV": 2.65, "gap_is_direct": true, "least_direct_gap_eV": 2.65, "density_g_per_cm3": 5.02, "volume_Å3_per_atom": 12.95, "magnetic_order": "none", "formation_energy_with_spin_orbit_eV_per_atom": -1.888, "band_gap_with_spin_orbit_eV": 2.65, "least_direct_gap_with_spin_orbit_eV": 2.65, "dimensions_of_bonding": 3, "is_polar": false, "nearest_neighbours_Å": {"Te–O": 1.89, "Zn–O": 1.92, "Ca–O": 2.4}, "neighbours": {"Ca": "7 O at 2.40 to 2.62 Å", "Zn": "4 O (2 at 1.92 and 2 at 1.93 Å) [ZnO₄ tetrahedron, angles 93 to 118°]", "Te": "6 O (2 at 1.89, 2 at 1.92 and 2 at 1.96 Å) [TeO₆ octahedron, angles 83 to 97°]", "O1": "2 Te at 1.96 Å (141° apart) and 1 Ca at 2.40 Å", "O2": "1 Zn at 1.92 Å, 1 Te at 1.92 Å (Zn–O–Te 125°) and 2 Ca at 2.46 and 2.62 Å", "O3": "1 Te at 1.89 Å, 1 Zn at 1.93 Å (Te–O–Zn 135°) and 1 Ca at 2.42 Å"}, "shortest_distances_of_other_pairs_Å": {"Ca–Zn": 3.31, "Zn–Zn": 3.97}, "lowest_mixture_of_other_formulas": [{"formula": "Ca3Zn3Te2O12", "space_group": "Ia-3d", "share_of_atoms": 0.625, "formation_energy_eV_per_atom": -2.105, "structure_is_from": "the Materials Project"}, {"formula": "CaTeO4", "space_group": "Pbcn", "share_of_atoms": 0.188, "formation_energy_eV_per_atom": -1.963, "structure_is_from": "the Materials Project"}, {"formula": "ZnTeO4", "space_group": "Pbcn", "share_of_atoms": 0.188, "formation_energy_eV_per_atom": -1.255, "structure_is_by_analogy": true}], "energy_above_that_mixture_meV_per_atom": 22}, "structure": {"cell": {"a": 6.67, "b": 9.223, "c": 7.409, "beta": 114.56}, "sites": [["Ca", "4e", 0, 0.3312, 0.25], ["Zn", "4e", 0, 0.6903, 0.25], ["Te", "4a", 0, 0, 0], ["O", "4e", 0, 0.0707, 0.25], ["O", "8f", 0.0972, 0.1944, 0.5866], ["O", "8f", 0.1986, 0.4544, 0.9193]], "relaxed_in": "r²SCAN", "before_relaxation": {"source": "a calculated one from the Alexandria database", "space_group": "C2/c", "cell": {"a": 6.866, "b": 9.33, "c": 7.561, "beta": 115.96}, "sites": [["Ca", "4e", 0, 0.328, 0.25], ["Zn", "4e", 0, 0.6921, 0.25], ["Te", "4a", 0, 0, 0], ["O", "4e", 0, 0.0694, 0.25], ["O", "8f", 0.093, 0.1971, 0.5827], ["O", "8f", 0.1989, 0.4581, 0.9103]]}}, "notes_on_the_results": {"notes": ["Through its 7 O, Ca shares edges with 2 Ca, 1 Zn and 4 Te, and corners with 4 Zn. Through its 4 O, Zn shares an edge with 1 Ca, and corners with 4 Ca and 4 Te. Through its 6 O, Te shares edges with 4 Ca, and corners with 4 Zn and 2 Te (Te–O–Te 141°).", "No moments survive from a start with parallel spins.", "The band gap is direct, at Γ."]}, "run_times": {"relaxation_and_ground_state": ["The learned potential PET-MAD, first guess at the structure, which DFT may not use (16 atoms): 13 s on 4 vCPUs (Intel Xeon).", "r²SCAN single point, 2 runs (16 atoms): 7 s (30 k-points) and 9 s (45 k-points, spin-polarised) on 4 vCPUs (AMD EPYC).", "r²SCAN single point (16 atoms, 192 k-points): 10 s on 16 vCPUs (AMD EPYC).", "r²SCAN relaxation (16 atoms, 45 k-points, 7 steps): 8 s on 16 vCPUs (AMD EPYC).", "r²SCAN single point with band energies (16 atoms, 48 k-points, bands at 118 k-points): 9 s on 16 vCPUs (AMD EPYC).", "r²SCAN single point with band energies (16 atoms, 48 k-points, bands at 48 k-points): 16 s on 4 vCPUs (AMD EPYC).", "r²SCAN+SOC single point with band energies (16 atoms, 30 k-points, bands at 11 k-points): 12 s on 16 vCPUs (AMD EPYC).", "Together these used 13 vCPU-minutes."]}}